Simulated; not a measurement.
{"formula": "Ca2EuTaO6", "space_group": "Pc", "property": "electric field gradients and quadrupole couplings", "method": {"name": "r²SCAN", "program": "dft", "known_error": "In our tests on 74 crystals, none a known magnet or with a U, 83 quadrupole couplings lay typically 10% from the measured ones, but small ones can be far off, and in four salts with nearly degenerate d orbitals Fe's Mössbauer splittings were mostly 1.6 to 3 times too large."}, "notes": ["The gradients are for atoms at rest. Vzz is the tensor's principal value of largest size. A coupling is the size of eQVzz/h, for the isotope's tabulated quadrupole moment Q (Stone, IAEA, INDC(NDS)-0833, 2021). A site's number counts its element's sites in the structure's order.", "Spin–orbit coupling is left out, which can move the gradients at and beside Eu and Ta. In our tests it moved some heavy elements' by next to nothing, and Bi's in Bi₂Se₃ by over half.", "The gradients are those of the magnetic state, whose order, uneven filling of the orbitals or slight distortion can give a site a gradient or an asymmetry that the structure's symmetry forbids. Where it makes a site's atoms differ, the largest is given. An NQR line leaves out the hyperfine field of that order, which would split it.", "The remaining notes are on the crystal's structure and ground state.", "r²SCAN puts Eu's filled 4f levels too high, which narrows the gap of a compound of divalent Eu or closes it, and its volume can be 5% too small. It also binds trivalent Eu too weakly, by about 0.6 eV for each Eu atom beyond its usual error, in our test against measurement.", "Beside the open 4f shell of trivalent Ce, Eu or Yb, the gap in r²SCAN usually opens at the 4f levels, and was 4 to 8 times too narrow in our tests on five oxides.", "r²SCAN can choose the wrong magnetic order, or give one to a crystal that really has none."], "caution": "Some of these results are doubtful; see the notes after them.", "values": {"sites": {"Ca1": {"Vzz_1e21_V_per_m2": -3.11, "asymmetry": 0.57, "isotope": "43Ca", "quadrupole_coupling_size_MHz": 3.06, "highest_NQR_line_MHz": 0.634}, "Ca2": {"Vzz_1e21_V_per_m2": -1.85, "asymmetry": 0.67, "isotope": "43Ca", "quadrupole_coupling_size_MHz": 1.82, "highest_NQR_line_MHz": 0.372}, "Eu": {"Vzz_1e21_V_per_m2": null}, "Ta": {"Vzz_1e21_V_per_m2": -7.43, "asymmetry": 0.95, "isotope": "181Ta", "quadrupole_coupling_size_MHz": 569, "highest_NQR_line_MHz": 110}, "O1": {"Vzz_1e21_V_per_m2": 1.75, "asymmetry": 0.41, "Vzz_axis": "at 83° to its shortest bond (to Ta)", "isotope": "17O", "quadrupole_coupling_size_MHz": 1.08, "highest_NQR_line_MHz": 0.315}, "O2": {"Vzz_1e21_V_per_m2": 2.58, "asymmetry": 0.29, "Vzz_axis": "at 89° to its shortest bond (to Ta)", "isotope": "17O", "quadrupole_coupling_size_MHz": 1.6, "highest_NQR_line_MHz": 0.472}, "O3": {"Vzz_1e21_V_per_m2": -1.49, "asymmetry": 0.47, "Vzz_axis": "at 85° to its shortest bond (to Ta)", "isotope": "17O", "quadrupole_coupling_size_MHz": 0.92, "highest_NQR_line_MHz": 0.265}, "O4": {"Vzz_1e21_V_per_m2": -1.04, "asymmetry": 0.78, "Vzz_axis": "at 86° to its shortest bond (to Ta)", "isotope": "17O", "quadrupole_coupling_size_MHz": 0.644, "highest_NQR_line_MHz": 0.177}, "O5": {"Vzz_1e21_V_per_m2": 1.07, "asymmetry": 0.64, "Vzz_axis": "at 70° to its shortest bond (to Ta)", "isotope": "17O", "quadrupole_coupling_size_MHz": 0.665, "highest_NQR_line_MHz": 0.187}, "O6": {"Vzz_1e21_V_per_m2": 1.84, "asymmetry": 0.98, "isotope": "17O", "quadrupole_coupling_size_MHz": 1.14, "highest_NQR_line_MHz": 0.303}}}, "structure": {"cell": {"a": 5.584, "b": 5.866, "c": 9.789, "beta": 124.24}, "sites": [["Ca", "2a", 0, 0.1968, 0], ["Ca", "2a", 0.2291, 0.2463, 0.7461], ["Eu", "2a", 0.4505, 0.3131, 0.485], ["Ta", "2a", 0.73, 0.2432, 0.2486], ["O", "2a", 0.0839, 0.0684, 0.3117], ["O", "2a", 0.3921, 0.4222, 0.2016], ["O", "2a", 0.499, 0.044, 0.6752], ["O", "2a", 0.6236, 0.3107, 0.022], ["O", "2a", 0.8306, 0.186, 0.4781], ["O", "2a", 0.9903, 0.4811, 0.8279]], "relaxed_in": "r²SCAN", "starting_structure": "a guess, made by putting other elements into another crystal's structure, and relaxing or resizing it with learned potentials"}, "ground_state": {"method": "r²SCAN", "program": "dft", "energy_above_hull_meV_per_atom": 14, "magnetic_order": "ferromagnetic", "kind_of_order_is_decided_in_this_method": false}, "notes_on_the_results": {"notes": ["In 10²¹ V/m², Vzz comes out as −17.1 (asymmetry 0.80) at Eu. That isn't given as a value, since the f shell isn't half full, and this calculation can't be relied on for which of its orbitals are filled.", "By Löwdin's projections, O1's p orbital along the axis of Vzz holds 1.65 electrons, and the two across it 1.67 each on average; O2's p orbital along the axis of Vzz holds 1.63 electrons, and the two across it 1.68 each on average; O6's p orbital along the axis of Vzz holds 1.64 electrons, and the two across it 1.68 each on average. These counts move charge from anions to cations, so they compare only between sites with like neighbours, and to about 0.03 electron. In our tests an imbalance of under 0.2 electron followed the gradient poorly.", "Where the asymmetry is near 1, Vzz's sign and axis say little.", "The remaining notes are on the crystal's structure and ground state.", "Its Eu has a moment of about 6 μB, which marks it as trivalent, or nearly so. The real trivalent ion has no moment in its ground state, since its orbital moment, which is left out here, cancels its spin. r²SCAN also puts its one empty majority-spin 4f level at or just above the Fermi level, which closes any real gap or makes it far too narrow.", "The magnetic order is undecided, since the lowest states are too close to rank with confidence."]}, "run_times": {"this_property": ["r²SCAN single point with electric field gradients (20 atoms, 160 k-points, spin-polarised): 7.7 min on 16 vCPUs (Intel Xeon).", "r²SCAN single point (20 atoms, 160 k-points, spin-polarised): 7.3 min on 16 vCPUs (Intel Xeon).", "Together these used 4.0 vCPU-hours."]}}